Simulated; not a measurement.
{"formula": "V3OF11", "space_group": "P1", "property": "Bader charges", "method": {"name": "r²SCAN+U+rVV10 (U = 1 eV on V), with Bader's analysis of the density", "program": "our DFT code", "known_error": "In our tests on over 100 crystals, our DFT code's and VASP's mean charges of an element differed by 0.01 e in the median, and by about 0.3 e at most, in perchlorates, where our DFT code's match a calculation with all the electrons."}, "notes": ["Sites are numbered by element in the order of the structure's list, and are given only where an element's atoms differ by 0.05 e or more.", "A Bader charge is not an oxidation state: in a salt it's usually smaller, and in an alloy it also counts how the atoms share the space.", "Our own script averages the atoms' charges, and gives any maximum of the density on a bond between two like atoms of a non-metal or metalloid to those atoms.", "The remaining notes are on the crystal's structure and ground state.", "In our tests on five chlorides and bromides, the gap in r²SCAN with a U was up to 1.5 eV too narrow. We have tested no fluoride, whose gap may be several eV too narrow.", "r²SCAN+U+rVV10 can choose the wrong magnetic order, or give one to a crystal that really has none.", "A U can give moments to a compound with one d electron that really has none, as it does the metal SrVO₃, and VO₂, whose ions really pair."], "caution": "The crystal's structure or ground state is in some doubt; see the notes after the results.", "structure": {"cell": {"a": 4.977, "b": 5.356, "c": 13.917, "alpha": 81.57, "beta": 89.7, "gamma": 89.9}, "sites": [["V", "1a", 0, 0, 0], ["V", "1a", 0.0044, 0.6664, 0.6677], ["V", "1a", 0.4887, 0.7451, 0.3386], ["V", "1a", 0.5002, 0.5, -0.0001], ["V", "1a", 0.5047, 0.1664, 0.6675], ["V", "1a", 0.9994, 0.2665, 0.3271], ["O", "1a", 0.1314, 0.3624, 0.2258], ["O", "1a", 0.3343, 0.4882, 0.3735], ["F", "1a", 0.1235, 0.0226, 0.8828], ["F", "1a", 0.1301, 0.6885, 0.551], ["F", "1a", 0.1968, 0.3539, 0.7023], ["F", "1a", 0.1923, 0.6877, 0.0346], ["F", "1a", 0.1764, -0.0183, 0.3735], ["F", "1a", 0.3068, 0.1876, 0.0347], ["F", "1a", 0.3111, 0.854, 0.7024], ["F", "1a", 0.3798, 0.5225, 0.8828], ["F", "1a", 0.3825, 0.1859, 0.5508], ["F", "1a", 0.3551, 0.8513, 0.2251], ["F", "1a", 0.6249, 0.1436, 0.7849], ["F", "1a", 0.6208, 0.4784, 0.1172], ["F", "1a", 0.6189, 0.828, 0.4448], ["F", "1a", 0.6977, 0.4791, 0.6331], ["F", "1a", 0.6933, 0.8127, 0.966], ["F", "1a", 0.6983, 0.1312, 0.2931], ["F", "1a", 0.7914, 0.633, 0.2903], ["F", "1a", 0.8079, 0.313, 0.9655], ["F", "1a", 0.8123, 0.9793, 0.6325], ["F", "1a", 0.8809, 0.6456, 0.785], ["F", "1a", 0.8763, 0.9805, 0.1172], ["F", "1a", 0.8883, 0.3562, 0.4395]], "relaxed_in": "r²SCAN+U+rVV10 (U = 1 eV on V)", "starting_structure": "a calculated one from the Materials Project"}, "values": {"mean_charges_e": {"V": 2.45, "O": -0.68, "F": -0.61}, "charges_of_unlike_sites_e": {"O1": -0.61, "O2": -0.74, "F1": -0.54, "F2": -0.54, "F3": -0.68, "F4": -0.68, "F5": -0.63, "F6": -0.68, "F7": -0.68, "F8": -0.54, "F9": -0.54, "F10": -0.55, "F11": -0.55, "F12": -0.55, "F13": -0.55, "F14": -0.68, "F15": -0.68, "F16": -0.62, "F17": -0.62, "F18": -0.68, "F19": -0.68, "F20": -0.54, "F21": -0.54, "F22": -0.6}, "mean_basin_volumes_Å3": {"V": 6.6, "O": 14.1, "F": 13.6}}, "ground_state": {"method": "r²SCAN+U+rVV10", "program": "our DFT code", "energy_above_hull_meV_per_atom": 29, "magnetic_order": "ferrimagnetic"}, "notes_on_the_results": {"notes": ["The remaining notes are on the crystal's structure and ground state.", "The crystal's relaxation moved far from the starting structure.", "Started from a learned potential's guess instead, DFT relaxes the crystal into another form, with space group P1 and 12.75 Å³ per atom, which is 15 meV per atom lower.", "Another structure of this formula, one from the Materials Project in space group Pc, lies 27 meV per atom below the crystal.", "Its opposed V moments are equal, as in an antiferromagnet, and it counts as ferrimagnetic only because no symmetry relates their sites."]}, "run_times": {"this_property": ["Our DFT code, r²SCAN+U+rVV10 single point with Bader charges (30 atoms, 112 k-points, spin-polarised): 3.4 min on 16 vCPUs (Intel Xeon)."]}}